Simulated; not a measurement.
{"formula": "C9H12O4", "space_group": "P1", "property": "relaxed structure and formation energy", "method": {"name": "r²SCAN+rVV10", "program": "dft", "known_error": "On molecular and organic crystals with hydrogen in our tests, none with a Hubbard U, it put 14 formation energies 0.1 eV per atom below their measured enthalpies, and made volumes 5% too small, on average. Its competing phases and elements may have used any of our builds. Put on one zero, their energies agreed within 0.13 meV per atom in nine of ten, but about one magnetic run in fifty ended in another state."}, "notes": ["The hull is built from a list of measured and predicted phases of these elements, in the same method. Most of those were relaxed by a learned potential and then loosely by DFT, which in a few left the potential's cell as it was.", "The formation energy leaves out zero-point energy, which matters with so much hydrogen.", "The cohesive energy is relative to free atoms, and not to free molecules.", "An organic compound can lie far above the hull and still keep, since its bonds change only over high barriers.", "The groups are judged by their atoms' distances, and leave out bonds to metals.", "A label such as C1 counts that element's sites, in the structure's order.", "The formation energy is relative to graphite, H₂ molecules and O₂ molecules.", "Our list of phases has no other structure of this formula, so none was compared.", "In a crystal of molecules, the gap in r²SCAN+rVV10 was typically 35 to 45% narrower than by G₀W₀ in our tests."], "structure": {"cell": {"a": 5.346, "b": 7.424, "c": 11.159, "alpha": 77.76, "beta": 80.92, "gamma": 77.9}, "sites": [["C", "1a", 0, 0, 0], ["C", "1a", 0.0292, 0.5553, 0.416], ["C", "1a", 0.0815, 0.6037, 0.0368], ["C", "1a", 0.1454, 0.2772, 0.5338], ["C", "1a", 0.1834, 0.4694, 0.8395], ["C", "1a", 0.1696, 0.8826, 0.0937], ["C", "1a", 0.208, 0.695, 0.1116], ["C", "1a", 0.2375, 0.6091, 0.908], ["C", "1a", 0.3119, 0.9762, 0.1565], ["C", "1a", 0.3465, 0.1606, 0.612], ["C", "1a", 0.6171, 0.6588, 0.5604], ["C", "1a", 0.7333, 0.2071, 0.3011], ["C", "1a", 0.7152, 0.9765, 0.8444], ["C", "1a", 0.8721, 0.4784, 0.3459], ["C", "1a", 0.8785, 0.2928, 0.3676], ["C", "1a", 0.8987, 0.5722, 0.5468], ["C", "1a", 0.9215, 0.8757, 0.9244], ["C", "1a", 1.0292, 0.1637, 0.4648], ["H", "1a", 0.0481, 0.4642, 0.0819], ["H", "1a", 0.091, 0.6839, 0.3651], ["H", "1a", 0.1018, 0.1019, 0.9368], ["H", "1a", 0.1812, 0.0631, 0.4237], ["H", "1a", 0.281, 0.3292, 0.8774], ["H", "1a", 0.2613, 0.06, 0.6847], ["H", "1a", 0.2547, 0.5021, 0.742], ["H", "1a", 0.3441, 0.6085, 0.1721], ["H", "1a", 0.432, 0.2504, 0.653], ["H", "1a", 0.4442, 0.5944, 0.9127], ["H", "1a", 0.4973, 0.0827, 0.5551], ["H", "1a", 0.5464, 0.9408, 0.2764], ["H", "1a", 0.5028, 0.5758, 0.5291], ["H", "1a", 0.5058, 0.247, 0.1787], ["H", "1a", 0.5489, 0.6702, 0.6564], ["H", "1a", 0.5395, 0.0262, 0.9014], ["H", "1a", 0.5903, 0.8, 0.5052], ["H", "1a", 0.6733, 0.8818, 0.7908], ["H", "1a", 0.7525, 0.5731, 0.2805], ["H", "1a", 0.7791, 0.097, 0.7819], ["H", "1a", 0.8285, 0.0814, 0.0442], ["H", "1a", 0.9044, 0.0807, 0.5311], ["H", "1a", 1.0106, 0.6493, 0.5861], ["H", "1a", 0.9768, 0.4705, 0.8471], ["O", "1a", 0.146, 0.7987, 0.8491], ["O", "1a", 0.253, 0.4176, 0.4456], ["O", "1a", 0.3171, 0.146, 0.1254], ["O", "1a", 0.4363, 0.8677, 0.2462], ["O", "1a", 0.6175, 0.3173, 0.2093], ["O", "1a", 0.7242, 0.0377, 0.3308], ["O", "1a", 0.8414, 0.7179, 0.0058], ["O", "1a", 0.94, 0.3789, 0.6074]], "relaxed_in": "r²SCAN+rVV10", "before_relaxation": {"source": "a measured one from the Crystallography Open Database", "space_group": "P1", "cell": {"a": 5.514, "b": 7.578, "c": 11.582, "alpha": 78.46, "beta": 82.8, "gamma": 77.47}, "sites": [["C", "1a", 0, 0, 0], ["C", "1a", 0.0015, 0.5341, 0.4206], ["C", "1a", 0.0572, 0.614, 0.0376], ["C", "1a", 0.1117, 0.2669, 0.5338], ["C", "1a", 0.1527, 0.4779, 0.8469], ["C", "1a", 0.1606, 0.8814, 0.0928], ["C", "1a", 0.1898, 0.6997, 0.1113], ["C", "1a", 0.2076, 0.6117, 0.9149], ["C", "1a", 0.2972, 0.9705, 0.1579], ["C", "1a", 0.3051, 0.1502, 0.6122], ["C", "1a", 0.6042, 0.6448, 0.5536], ["C", "1a", 0.7024, 0.1995, 0.3077], ["C", "1a", 0.7099, 0.9799, 0.8491], ["C", "1a", 0.8489, 0.4617, 0.3506], ["C", "1a", 0.8512, 0.2832, 0.3727], ["C", "1a", 0.8774, 0.559, 0.5414], ["C", "1a", 0.9096, 0.881, 0.9254], ["C", "1a", 0.9959, 0.1574, 0.4693], ["H", "1a", 0.035, 0.4906, 0.0768], ["H", "1a", 0.0478, 0.6483, 0.3767], ["H", "1a", 0.0942, 0.0835, 0.9484], ["H", "1a", 0.1252, 0.0689, 0.4353], ["H", "1a", 0.2136, 0.3547, 0.8861], ["H", "1a", 0.2338, 0.0569, 0.6656], ["H", "1a", 0.234, 0.4968, 0.7684], ["H", "1a", 0.2902, 0.6268, 0.1686], ["H", "1a", 0.3613, 0.2256, 0.6565], ["H", "1a", 0.3868, 0.5902, 0.9234], ["H", "1a", 0.4437, 0.0933, 0.5644], ["H", "1a", 0.4805, 0.9274, 0.2763], ["H", "1a", 0.5082, 0.5651, 0.5339], ["H", "1a", 0.5127, 0.2493, 0.1888], ["H", "1a", 0.5562, 0.6629, 0.6337], ["H", "1a", 0.5625, 0.0223, 0.8974], ["H", "1a", 0.5742, 0.7611, 0.5011], ["H", "1a", 0.6741, 0.8987, 0.8025], ["H", "1a", 0.7544, 0.5399, 0.2929], ["H", "1a", 0.7631, 0.0831, 0.7977], ["H", "1a", 0.8567, 0.0729, 0.0377], ["H", "1a", 0.8853, 0.0906, 0.5242], ["H", "1a", 0.9711, 0.6276, 0.5768], ["H", "1a", 0.9761, 0.4964, 0.8427], ["O", "1a", 0.1196, 0.7991, 0.8568], ["O", "1a", 0.2162, 0.3992, 0.4519], ["O", "1a", 0.3018, 0.1349, 0.1278], ["O", "1a", 0.4126, 0.8661, 0.2443], ["O", "1a", 0.5887, 0.3078, 0.2189], ["O", "1a", 0.6908, 0.0354, 0.3373], ["O", "1a", 0.8288, 0.7287, 0.0049], ["O", "1a", 0.9166, 0.3694, 0.6034]]}}, "values": {"formation_energy_eV_per_atom": -0.377, "energy_above_hull_meV_per_atom": 186, "cohesive_energy_eV_per_atom": 4.73, "band_gap_eV": 3.4, "gap_is_direct": true, "least_direct_gap_eV": 3.4, "density_g_per_cm3": 1.46, "volume_Å3_per_atom": 8.4, "magnetic_order": "none", "covalent_groups_of_non_metals_per_formula_unit": {"C9H12O4": 1}, "dimensions_of_bonding": 0, "is_polar": true, "nearest_neighbours_Å": {"H–O": 1.01, "C–H": 1.08, "C–O": 1.24, "C–C": 1.34}, "neighbours": {"C1 and C18": "2 H at 1.09 to 1.10 Å (106° apart) and 2 C at 1.50 to 1.53 Å (C–C–C 110°)", "C2, C3, C8 and C16": "1 H at 1.09 to 1.10 Å, 1 O at 1.43 to 1.44 Å and 2 C at 1.49 to 1.54 Å", "C4 and C17": "2 O at 1.42 to 1.44 Å and 2 C at 1.50 to 1.53 Å", "C5, C10, C11 and C13": "3 H at 1.09 Å and 1 C at 1.50 to 1.51 Å", "C6 and C15": "3 C at 1.34 to 1.50 Å", "C7 and C14": "1 H at 1.08 Å and 2 C at 1.34 to 1.50 Å (C–C–C 119°)", "C9 and C12": "2 O at 1.24 to 1.32 Å (123° apart) and 1 C at 1.47 Å", "H1, H2, H3, H4, H5, H6, H7, H8, H9, H10, H11, H13, H15, H16, H17, H18, H19, H20, H21, H22, H23 and H24": "1 C at 1.08 to 1.10 Å", "H12 and H14": "1 O at 1.01 Å, facing 1 O at 1.56 to 1.62 Å (O–H···O 175 to 177°)", "O1, O2, O7 and O8": "2 C at 1.42 to 1.44 Å (102 to 108° apart)", "O3 and O6": "1 C at 1.24 Å", "O4 and O5": "1 H at 1.01 Å and 1 C at 1.32 Å"}, "lowest_mixture_of_other_formulas": [{"formula": "H2O", "space_group": "R-3", "share_of_atoms": 0.48, "formation_energy_eV_per_atom": -1.067, "structure_is_from": "the Materials Project"}, {"formula": "C", "share_of_atoms": 0.32}, {"formula": "CH4", "space_group": "I-43m", "share_of_atoms": 0.2, "formation_energy_eV_per_atom": -0.258, "structure_is_from": "the Materials Project"}], "energy_above_that_mixture_meV_per_atom": 186}, "measured": ["Measured at an unlisted temperature: a = 5.514 Å, b = 7.578 Å, c = 11.582 Å, α = 78.46°, β = 82.80° and γ = 77.47° (Li et al., Organic & biomolecular chemistry, 2024; COD 7159925). The relaxed volume is 8.9% smaller. In the measured cell, the relaxed fractional coordinates put every atom but H within 0.14 Å of its measured place, and every H within 0.33 Å. A measured place of H is often rough, above all where it was found with X-rays, which hardly see H and put it too near the atom that it is bonded to."], "notes_on_the_results": {"notes": ["DFT reaches this structure both by itself and after a learned potential has taken the relaxation's first steps. No distortion of lower symmetry was looked for, except any that an order of spins or orbitals brings, so the crystal may be unstable against one.", "Its volume ends 9% smaller than in the measured structure from which it began. The calculation leaves out thermal and zero-point expansion.", "The strongest bonds, judged by their lengths, form separate C₉H₁₂O₄ groups, and the shortest contact between those is H–O at 1.56 Å. Between atoms other than H it is O–O at 2.57 Å.", "No moments survive from a start with parallel spins.", "The band gap is direct, at the zone-boundary point k = (0, 0.5, 0.5). The conduction bands are as low at the zone-boundary point k = (0, 0.5, 0), to within 0.01 eV. Here k is in the reciprocal axes of the conventional cell."]}, "run_times": {"relaxation_and_ground_state": ["The learned potential PET-MAD, first guess at the structure, which DFT may not use (50 atoms): 42 s on 4 vCPUs (Intel Xeon).", "r²SCAN+rVV10 single point, 2 runs (50 atoms, 24 k-points, spin-polarised): 23 to 29 s each on 16 vCPUs (Intel Xeon).", "r²SCAN+rVV10 relaxation, 4 runs (50 atoms): from 16 s (24 k-points, 2 steps) to 30 s (24 k-points, 13 steps) on 16 vCPUs, summing to 85 s.", "r²SCAN+rVV10 single point with band energies, 2 runs (50 atoms, 24 k-points): 28 s (bands at 62 k-points) and 41 s (bands at 109 k-points) on 16 vCPUs (Intel Xeon).", "Together these used 58 vCPU-minutes."]}}